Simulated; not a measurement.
{"formula": "BaMg2O3", "space_group": "Immm", "property": "Raman spectrum", "method": {"name": "harmonic modes at Γ, from force constants, Born charges and Raman tensors by perturbation theory in r²SCAN, with Placzek's formula for a powder's areas at 532 nm and 300 K, off resonance", "program": "The DFT code, with our own scripts for the modes, their symmetries and their areas", "known_error": "In our tests on 40 insulators, half of 110 measured Raman lines were met within 1.4%, and nine in ten within 7%; the line of largest area was the one that is measured strongest in 8 of 10 crystals (whose spectra we took from memory), and no efficiency was set against a measured one."}, "notes": ["Strongest means of largest area. Widths aren't calculated, and a narrow line may stand taller.", "Only a few kinds of bond are examined in naming a mode's motion, so it may also stretch others.", "The remaining notes are on the crystal's structure and ground state.", "The gap in r²SCAN is typically 20 to 30% too narrow, by our tests."], "caution": "Some of these results are doubtful; see the notes after them.", "structure": {"cell": {"a": 3.593, "b": 4.175, "c": 10.579}, "sites": [["Ba", "2a", 0, 0, 0], ["Mg", "4i", 0, 0, 0.3089], ["O", "2c", 0.5, 0.5, 0], ["O", "4j", 0.5, 0, 0.2163]], "relaxed_in": "r²SCAN", "starting_structure": "a calculated one from the Open Quantum Materials Database"}, "values": {"lines_allowed_by_symmetry": 6, "strongest_line_cm-1": 320, "strongest_line_percent_of_area": 38, "strongest_line_efficiency_1e-9_per_cm_per_sr": 17, "total_efficiency_1e-9_per_cm_per_sr": 44, "lines": [{"frequency_cm-1": 320, "symmetry": "Ag", "area_percent_of_strongest": 100, "kinetic_energy_and_motion": "O 100%"}, {"frequency_cm-1": 333, "symmetry": "B2g", "area_percent_of_strongest": 1, "kinetic_energy_and_motion": "Mg 88%"}, {"frequency_cm-1": 346, "symmetry": "B3g", "area_percent_of_strongest": 7, "kinetic_energy_and_motion": "Mg 99%"}, {"frequency_cm-1": 404, "symmetry": "Ag", "area_percent_of_strongest": 50, "kinetic_energy_and_motion": "Mg 100%"}, {"frequency_cm-1": 508, "symmetry": "B2g", "area_percent_of_strongest": 92, "kinetic_energy_and_motion": "O 88%; stretches Mg–O"}, {"frequency_cm-1": 526, "symmetry": "B3g", "area_percent_of_strongest": 11, "kinetic_energy_and_motion": "O 99%; stretches Mg–O"}], "optical_modes_by_where_symmetry_allows_them": {"Raman": "2Ag + 2B2g + 2B3g", "infrared": "3B1u + 3B2u + 3B3u"}, "mean_electronic_permittivity": 3.54}, "ground_state": {"method": "r²SCAN", "program": "dft", "energy_above_hull_meV_per_atom": 46, "magnetic_order": "none"}, "notes_on_the_results": {"notes": ["The line at 508 cm⁻¹ is 92% as strong as the strongest, so a small error could make them change places.", "In the vibration at 320 cm⁻¹, with the largest move of an atom taken as 0.1 Å, the first-order changes of length include −0.01 to +0.05 Å for Mg–O (2.02 to 2.10 Å long, and changing most at 2.05) and −0.08 to 0.00 Å for Ba–O (2.75 to 2.91 Å long, and changing most at 2.91).", "For the three strongest lines, the sites with at least 15% of the kinetic energy are: O2 (100%) in the Ag line at 320 cm⁻¹; O2 (88%) in the B2g line at 508 cm⁻¹; Mg (100%) in the Ag line at 404 cm⁻¹. An element's sites are numbered in the structure's order.", "A separate calculation of its harmonic spectrum, by frozen waves, found no imaginary mode at its own wavevectors."]}, "run_times": {"this_property": ["r²SCAN DFPT Γ-point phonons, permittivity and Born charges with their ground state (6 atoms, 128 k-points, further k-points of its own for the field's response): 25 s on 4 vCPUs (AMD EPYC).", "r²SCAN DFPT Raman tensors and χ⁽²⁾ with their ground state (6 atoms, 48 k-points, 324-point k-mesh for the density and further k-points of its own for the field's response): 26 s on 16 vCPUs (AMD EPYC).", "Together these used 8.6 vCPU-minutes."]}}